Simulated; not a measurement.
{"formula": "C2H8Cl3CuN", "space_group": "C2/c", "property": "magnetic ground state among collinear orders", "method": {"name": "r²SCAN+rVV10", "program": "dft", "known_error": "On insulators without a U in our tests, it told rightly whether a magnet has a net moment or is an antiferromagnet in 124 of 135, missed measured ordered moments by 0.4 μB on average, and gave an order to 9 of 22 that really have none. Its competing phases and elements may have used one too. Put on one zero, their energies agreed within 0.13 meV per atom in nine of ten, but about one magnetic run in fifty ended in another state."}, "notes": ["The moments are spins alone, and a site's is that within a sphere whose radius is about 0.4 of its atom's shortest bond.", "A label such as Cl1 counts that element's sites, in the structure's order.", "r²SCAN binds monovalent Cu in halides too weakly against divalent Cu and the metal, by 0.3 to 0.5 eV for each Cu atom in our tests against measurement. So it makes the real CuCl, CuBr and CuI unstable, and halides with less Cu too stable.", "Without a U, the gap in r²SCAN+rVV10 of a compound with moments on an open d shell can be several times too narrow."], "caution": "Some of these results are doubtful; see the notes after them.", "values": {"magnetic_order": "antiferromagnetic", "kind_of_order_is_decided_in_this_method": true, "net_moment_μB_per_formula_unit": 0.0, "site_moments_μB": {"Cu": [0.58, -0.58], "Cl1": [0.16, -0.16], "Cl2": [0.08, -0.08], "Cl3": [0.1, -0.1]}, "list_of_orders": [{"order": "the ground state's order (spins opposed in none of the Cu–Cu pairs at 3.39 Å, none at 3.46 Å, all at 6.81 Å and half at 7.02 Å)", "energy_meV_per_magnetic_atom": -1.3}, {"order": "spins opposed in none of the Cu–Cu pairs at 3.39 Å, all at 3.46 Å, all at 6.81 Å and half at 7.02 Å", "energy_meV_per_magnetic_atom": -0.9}, {"order": "spins opposed in none of the Cu–Cu pairs at 3.39 Å, none at 3.46 Å, none at 6.81 Å and all at 7.02 Å", "energy_meV_per_magnetic_atom": 0.0}, {"order": "parallel spins", "energy_meV_per_magnetic_atom": 0}, {"order": "spins opposed in all of the Cu–Cu pairs at 3.39 Å, none at 3.46 Å, none at 6.81 Å and half at 7.02 Å", "energy_meV_per_magnetic_atom": 1.7}]}, "structure": {"cell": {"a": 17.649, "b": 8.186, "c": 11.769, "beta": 125.47}, "sites": [["N", "8f", 0.1406, 0.0265, 0.2639], ["H", "8f", 0.0829, 0.0232, 0.1619], ["H", "8f", 0.0981, 0.1733, 0.8271], ["H", "8f", 0.1239, 0.1043, 0.3154], ["H", "8f", 0.1634, 0.2244, 0.7608], ["H", "8f", 0.1999, 0.2088, 0.2148], ["H", "8f", 0.2221, 0.3887, 0.6206], ["H", "8f", 0.2204, 0.1346, 0.9309], ["H", "8f", 0.2404, 0.007, 0.2208], ["Cu", "8f", 0.0347, 0.3803, 0.4208], ["C", "8f", 0.1569, 0.1389, 0.8253], ["C", "8f", 0.221, 0.0931, 0.2703], ["Cl", "8f", 0.0477, 0.3495, 0.9835], ["Cl", "8f", 0.075, 0.113, 0.4604], ["Cl", "8f", 0.1195, 0.4196, 0.3328]], "relaxed_in": "r²SCAN+rVV10", "starting_structure": "a calculated one from the Materials Project"}, "ground_state": {"method": "r²SCAN+rVV10", "program": "dft", "energy_above_hull_meV_per_atom": 62}, "notes_on_the_results": {"notes": ["By their coarse meshes of k-points, the list's energies can be several meV off.", "Spins are parallel out to 6.20 Å, and opposed in all of the Cu–Cu pairs at 6.81 Å and in half at 7.02 Å. The spins form (110) layers 1.7 to 5.4 Å apart, two up and two down.", "This is the lowest state found from 14 collinear starts. The list's distances and energies, per Cu, are from rougher runs with fewer k-points, on the structure relaxed from parallel spins. With the full k-points, and relaxed only where that promised a gain, this state lies 1.3 meV per Cu below parallel spins. Relaxing this order promised next to no gain, so its structure is the one to which the parallel start relaxed. The list leaves out further states, from +0.5 up."]}}